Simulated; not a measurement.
{"formula": "CaGeO3", "space_group": "Pnma", "property": "large polarons", "method": {"name": "r²SCAN, by Fröhlich's model and Feynman's solution of it, from the band masses, the Born charges and the vibrations at Γ", "program": "dft", "known_error": "In our tests on six simple semiconductors and halides, the electrons' coupling lay within 20% of the value that follows from measurements in five (listed by Devreese, arXiv:cond-mat/0004497) and was half of it in CuCl (whose measured phonon we took from memory), and holes, edges of d or f bands and compounds of Pb, Bi or Po weren't tested."}, "notes": ["Masses are in electron masses, at the polar phonons' energy from each band edge, and α is the Fröhlich coupling. The model leaves out short-range forces, which can trap a carrier whatever its α.", "Here k is in the reciprocal vectors of the cell that is given.", "The remaining notes are on the crystal's structure and ground state.", "A real form can lie above another if it is made at high pressure or temperature. DFT can also misrank two forms, as r²SCAN puts rutile above anatase, and hcp Co above bcc.", "The gap in r²SCAN is typically 20 to 30% too narrow, by our tests."], "structure": {"cell": {"a": 5.286, "b": 7.449, "c": 5.261}, "sites": [["Ca", "4c", 0.035, 0.25, 0.493], ["Ge", "4a", 0, 0, 0], ["O", "4c", 0.4882, 0.25, 0.5676], ["O", "8d", 0.2145, 0.5351, 0.7137]], "relaxed_in": "r²SCAN", "starting_structure": "a calculated one from the Materials Project"}, "values": {"electron_frohlich_coupling": 1.8, "electron_polaron_binding_meV": 144, "electron_polaron_mass_m_e": 0.71, "hole_frohlich_coupling": 3.73, "hole_polaron_binding_meV": 308, "hole_polaron_mass_m_e": 5.1, "mean_longitudinal_polar_phonon_meV": 78}, "ground_state": {"method": "r²SCAN", "program": "dft", "energy_above_hull_meV_per_atom": 65, "magnetic_order": "none"}, "notes_on_the_results": {"notes": ["ε∞ is 4.08 and ε₀ is 18.1, and 1/ε∞ − 1/ε₀, as a mean over directions, is 0.190. The longitudinal polar modes that screen most lie between 63 and 94 meV.", "Electrons, at Γ: the conductivity mass is 0.50, and α uses ⟨√m⟩² = 0.51. Summed over the polar modes, α is 1.80, and with a mean phonon of 78 meV the length √(ħ/2mω) is 9.8 Å. The polaron is bound by 144 meV, and its mass is 0.71.", "Holes, at the zone-boundary point k = (0.5, 0, 0.5): the conductivity mass is 2.1, and α uses ⟨√m⟩² = 2.2, over 2 bands. Summed over the polar modes, α is 3.73, and with a mean phonon of 78 meV the length √(ħ/2mω) is 4.7 Å. The polaron is bound by 308 meV, and its mass is 5.1. The bands' mixing, which is left out, would make the polaron heavier. By direction and band, the masses run from about 1.3 to 5.9 or more, so one mass stands for them only roughly. So heavy a carrier, with so short a length, may really be a small polaron, which this model doesn't describe. Another valley, 0.08 eV further from the gap, is left out.", "The remaining notes are on the crystal's structure and ground state.", "The crystal lies 65 meV per atom above another structure of this formula, one from the Materials Project in space group I4_1/a."]}, "run_times": {"this_property": ["r²SCAN DFPT Γ-point phonons, permittivity and Born charges with their ground state (20 atoms, 72 k-points, 288-point k-mesh for the field's response in a reduced basis): 3.6 min on 16 vCPUs (AMD EPYC).", "r²SCAN single point with band energies, 2 runs (20 atoms, 54 k-points, bands at 56 k-points): 4 s each on 16 vCPUs (AMD EPYC).", "r²SCAN single point with band energies, 2 runs (20 atoms, 54 k-points, bands at 4 k-points): 14 to 15 s each on 4 vCPUs (AMD EPYC).", "Together these used 62 vCPU-minutes."]}}